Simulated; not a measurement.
{"formula": "TiVSnC", "space_group": "P-3m1", "property": "Mössbauer parameters", "of": {"nucleus": "119Sn"}, "method": {"name": "r²SCAN", "program": "dft", "known_error": "In our tests its isomer shifts missed 27 measured ones by 0.12 mm/s on average, and its splittings were typically a quarter off, and too large for tin(II)."}, "notes": ["The parameters are for atoms at rest. Velocities are for the γ ray of 23.87 keV. The splitting has the sign of eQVzz, for the excited level's tabulated quadrupole moment Q of −132 mb (Stone, IAEA, INDC(NDS)-0833, 2021).", "The isomer shift is against CaSnO₃ or SnO₂, from the density at the nucleus by a straight line that is fitted to the measured shifts of 27 sites. How well it ranks similar crystals hasn't been tested.", "Spin–orbit coupling is left out, which can move the gradients at and beside Sn. In our tests it moved some heavy elements' by next to nothing, and Bi's in Bi₂Se₃ by over half.", "The remaining notes are on the crystal's structure and ground state.", "r²SCAN puts grey tin, the reference for Sn, about 0.1 eV per atom too far below white tin, the metal (against the real difference in Mehl et al., arXiv:2010.07168). So a metal's formation energy can be about 0.1 eV too high for each Sn atom, as our fit to measured intermetallics also finds, with a wide scatter. That changes its energy above the hull only where elemental Sn is a competing phase."], "structure": {"cell": {"a": 3.142, "c": 13.24}, "sites": [["Ti", "2d", "1/3", "2/3", 0.0846], ["V", "2d", "1/3", "2/3", 0.4274], ["Sn", "2d", "1/3", "2/3", 0.7403], ["C", "1a", 0, 0, 0], ["C", "1b", 0, 0, 0.5]], "relaxed_in": "r²SCAN", "starting_structure": "a calculated one, made by putting other elements into a structure from the Materials Project or the Crystallography Open Database and relaxing it with the learned potential PET-OMat"}, "values": {"sites": {"Sn": {"isomer_shift_mm_per_s": 2.01, "quadrupole_splitting_mm_per_s": 2.31, "Vzz_1e21_V_per_m2": -27.9, "asymmetry": 0, "Vzz_axis": "along c"}}}, "ground_state": {"method": "r²SCAN", "program": "dft", "energy_above_hull_meV_per_atom": 22, "magnetic_order": "none"}, "notes_on_the_results": {"notes": ["By Löwdin's projections, Sn's valence shell holds 1.45 s and 2.92 p electrons, of which the p orbital along the axis of Vzz holds 1.23 electrons, and the two across it 0.84 each on average. These counts move charge from anions to cations, so they compare only between sites with like neighbours, and to about 0.03 electron. In our tests such counts followed large changes of a gradient, but not always those of about 10%. In a few test crystals an s electron was worth about +3.6 mm/s of shift, and a p electron −0.4."]}, "run_times": {"this_property": ["r²SCAN single point with electric field gradients, 2 runs (8 atoms): 7 s (2,000 k-points) and 15 s (4,500 k-points) on 16 vCPUs (AMD EPYC).", "r²SCAN single point (8 atoms, 972 k-points): 21 s on 4 vCPUs (AMD EPYC).", "Together these used 7.3 vCPU-minutes."]}}